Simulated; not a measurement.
{"formula": "CdGaSbTe", "space_group": "R3m", "property": "infrared spectrum", "method": {"name": "r²SCAN+rVV10, from the harmonic vibrations at Γ and the Born charges, with the response to a field in r²SCAN", "program": "dft", "known_error": "In our tests of r²SCAN on 200 measured infrared and Raman lines of 41 crystals, half of the frequencies were within 1.6% and nine in ten within 7%, soft ones worst, but no intensity was compared with a measurement."}, "notes": ["By symmetry, the optical modes are 3A1 + 3E, seen in both Raman and infrared spectra.", "Only a few kinds of bond are examined in naming a mode's motion, so it may also stretch others.", "The lines are at their harmonic, transverse frequencies. Stability away from Γ wasn't calculated. Intensities are areas, averaged over directions and for a mole of the formula as it's written. A relative one has the largest as 100. Brackets give the direction of the field that is absorbed. Only the main shares of the kinetic energy are given.", "The remaining notes are on the crystal's structure and ground state.", "The ground state's two gaps alone don't show whether spin–orbit coupling has inverted the bands.", "Without spin–orbit coupling, a narrow gap in r²SCAN+rVV10 of a compound of Sb, Te, Hg or Tl can be too wide as well as too narrow.", "With spin–orbit coupling a gap in r²SCAN+rVV10 is usually too narrow, unless the bands are inverted, so it needn't be nearer the real one than the gap without."], "caution": "Some of these results are doubtful; see the notes after them.", "values": {"infrared_active_lines": 6, "strongest_line_cm-1": 211, "its_intensity_km_per_mol": 202, "total_intensity_km_per_mol": 524, "highest_polar_longitudinal_frequency_cm-1": 219, "lines": [{"frequency_cm-1": 34, "symmetry": "E (⊥ c)", "relative_intensity": 0, "raman_active": true, "kinetic_energy": "Sb 35%, Cd 25%, Ga 21%"}, {"frequency_cm-1": 131, "symmetry": "A1 (∥ c)", "relative_intensity": 23, "raman_active": true, "kinetic_energy": "Te 48%, Cd 34%"}, {"frequency_cm-1": 145, "symmetry": "E (⊥ c)", "relative_intensity": 58, "raman_active": true, "kinetic_energy": "Te 51%, Cd 49%"}, {"frequency_cm-1": 165, "symmetry": "A1 (∥ c)", "relative_intensity": 3, "raman_active": true, "kinetic_energy": "Sb 49%, Cd 39%"}, {"frequency_cm-1": 198, "symmetry": "A1 (∥ c)", "relative_intensity": 75, "raman_active": true, "kinetic_energy": "Ga 72%, Te 15%", "motion": "stretches Ga–Te"}, {"frequency_cm-1": 211, "symmetry": "E (⊥ c)", "relative_intensity": 100, "raman_active": true, "kinetic_energy": "Ga 63%, Sb 37%", "motion": "stretches Ga–Sb"}]}, "structure": {"cell": {"a": 4.419, "c": 22.231}, "sites": [["Cd", "3a", 0, 0, 0], ["Ga", "3a", 0, 0, 0.4945], ["Sb", "3a", 0, 0, 0.1249], ["Te", "3a", 0, 0, 0.6143]], "relaxed_in": "r²SCAN+rVV10", "starting_structure": "a calculated one, made by putting other elements into a structure from the Materials Project or the Crystallography Open Database and relaxing it with the learned potential PET-OMat"}, "ground_state": {"method": "r²SCAN+rVV10", "program": "dft", "energy_above_hull_meV_per_atom": 42, "magnetic_order": "none"}, "notes_on_the_results": {"notes": ["The Born charges, as means over directions and each element's atoms, are 2.07 for Cd, 2.14 for Ga, −1.81 for Sb and −2.39 for Te. A line's dipole needn't follow from the mean Born charges, since their principal values run from −2.08 to −1.27 for Sb and from −3.21 to −1.98 for Te.", "Spin–orbit coupling more than halves the gap in r²SCAN+rVV10, so these values, which leave it out, may be far off."]}, "run_times": {"this_property": ["r²SCAN+rVV10 finite-difference Γ-point phonons with their ground state (4 atoms, 338 k-points): 33 s on 16 vCPUs (AMD EPYC).", "r²SCAN DFPT permittivity and Born charges with their ground state (4 atoms, 338 k-points, further k-points of its own for the field's response): 3.6 min on 4 vCPUs (Intel Xeon 6975P-C).", "Together these used 23 vCPU-minutes."]}}